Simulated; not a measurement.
{"formula": "CsGdCdSe3", "space_group": "Cmcm", "property": "the band gap in LAK, TASK, mTASK or HLE17, semilocal stand-ins for a hybrid", "method": {"name": "a meta-GGA made for gaps, starting from the crystal as relaxed in r²SCAN+rVV10", "program": "VASP 6.6.1", "settings": {"functional": "LAK"}, "run_in": "LAK", "in_general": "Each meta-GGA is self-consistent on the ground state's structure and magnetic order, without spin–orbit coupling. In our tests against measured gaps, mean errors for s–p semiconductors and wide-gap insulators were: TASK +0.1 and −0.5 eV, mTASK +0.4 and +0.5, LAK −0.2 and −2.4, HLE17 −0.3 and −1.7, and r²SCAN −0.6 and −2.5. All were low for oxides with empty d shells, and TASK averaged −0.7 in oxides and fluorides. VASP gives the levels, and our own scripts find the band edges. Any check in GPAW calls Libxc through a wrapper of our own for LAK and HLE17, and makes some of its PAW files afresh.", "caveats": ["In an insulator, potentials of this kind put the f levels of Gd too near the Fermi level. So a real gap that involves them usually comes out too small, and is often missing where the shell holds electrons."]}, "notes": ["In an insulator, potentials of this kind put the f levels of Gd too near the Fermi level. So a real gap that involves them usually comes out too small, and is often missing where the shell holds electrons."], "values": {"band_gap_in_LAK_in_eV": 2.88, "excess_of_the_least_direct_gap_over_the_band_gap_in_LAK_in_eV": 0.1}, "structure": {"cell": {"a": 4.281, "b": 15.797, "c": 11.156}, "sites": [["Cs", "4c", 0, 0.2571, 0.25], ["Gd", "4a", 0, 0, 0], ["Cd", "4c", 0, 0.5423, 0.25], ["Se", "4c", 0, 0.9403, 0.25], ["Se", "8f", 0, 0.3782, 0.5463]], "relaxed_in": "r²SCAN+rVV10", "starting_structure": "a measured one from the Crystallography Open Database"}, "notes_on_the_results": {"notes": ["Band gap in LAK, by VASP, on the structure and in the magnetic order that r²SCAN+rVV10 gave: 2.88 eV, indirect. The least direct gap is 2.98 eV. That is in the zone of the magnetic cell, which is twice as large as the crystal's primitive cell and folds its bands.", "Band gap in r²SCAN+rVV10 itself, by our DFT code in the ground state: 2.55 eV, indirect.", "Moments within atomic spheres in LAK: Gd 7.00 μB (r²SCAN+rVV10 has 6.99)."]}, "run_times": {"this_calculation": ["VASP, LAK ground state and band-edge search, including its r²SCAN start (24 atoms, 12 k-points, spin-polarised): 58 min on 16 vCPUs (AMD EPYC)."]}}